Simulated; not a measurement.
{"formula": "ZrTaSi2As2", "space_group": "P4mm", "property": "optical response and colour of a metal", "method": {"name": "r²SCAN", "program": "dft", "known_error": "In our tests on 21 metals, its reflectance near 633 nm missed the measured one by 4 percentage points in the median, but by 19 to 28 in copper, TiN and AuAl₂, and in an earlier test by 38 in VN."}, "notes": ["The spectrum is that of independent particles, without local fields or spin–orbit coupling. The free electrons' damping isn't calculated, but taken as 0.1 eV. The transitions between bands are smeared by 0.1 eV, and their lifetimes, which would smooth peaks and dips, are left out.", "A reflectance is a flat surface's at normal incidence, and the colour is that of its mirror reflection in daylight. They and ε are means over polarisations. The film is free-standing and has that mean ε, and the sunlight is AM1.5G. The sphere is far smaller than the wavelength, and a value for a range is a mean over photon energy. The dip is the lowest clear local minimum from 390 to 750 nm, and its place is only rough.", "The lowest plasmon is taken as the first energy at which ε₁ rises through zero with an ε₂ under 2, or under 5 if that zero is sharp. The strongest peak of energy loss can lie far higher. Over 8 eV ε₁ often grazes zero, so the plasmon can be many eV wide, and another zero could have counted. Its energy hasn't been tested against measurement."], "structure": {"cell": {"a": 3.548, "c": 8.125}, "sites": [["Zr", "1a", 0, 0, 0], ["Ta", "1b", 0.5, 0.5, 0.4815], ["Si", "2c", 0.5, 0, 0.7304], ["As", "1a", 0, 0, 0.3549], ["As", "1b", 0.5, 0.5, 0.1344]], "relaxed_in": "r²SCAN", "starting_structure": "a calculated one from the Open Quantum Materials Database"}, "values": {"unscreened_plasma_energy_of_free_electrons_eV": 3.77, "least_unscreened_plasma_energy_over_polarisations_eV": 2.08, "polarisation_of_plasmon_and_onset": "across c", "lowest_plasmon_eV": 19.6, "interband_onset_eV": null, "reflectance_percent": {"450 nm": 51, "550 nm": 47, "633 nm": 43, "650 nm": 42}, "permittivity_at_633_nm": {"ε1": 15, "ε2": 13}, "dip_in_reflectance": {"wavelength_nm": 660, "reflectance_percent": 42}, "interband_ε2": {"0.5 eV": 28, "0.75 eV": 20, "1 eV": 16, "1.25 eV": 17, "1.5 eV": 14, "2 eV": 13, "3 eV": 25, "5 eV": 17}, "colour_CIELAB": {"L*": 74, "a*": 0, "b*": -5, "C*": 5}, "sunlight_absorbed_by_an_opaque_piece_percent": 51, "daylight_through_a_10_nm_film_percent": 24, "width_of_hyperbolic_range_eV": 0.0, "absorption_of_a_small_sphere_in_water_um2_per_um3": {"400 to 700 nm": 7.4, "700 to 1350 nm": 5.5}, "mean_interband_ε2_from_800_to_2500_nm": 18}, "ground_state": {"method": "r²SCAN", "program": "dft", "energy_above_hull_meV_per_atom": 31, "magnetic_order": "none"}, "notes_on_the_results": {"notes": ["The free electrons' plasma energy is 3.77 eV (4.4 across c and 2.1 along c). The plasmon is given for light polarised across c, where the crystal conducts best. That polarisation's ε₁ first rises through zero at 1.01 eV, but with an ε₂ of 18 that is too damped to count as a plasmon. The lowest zero that is sharp, or has little loss, is the plasmon at 19.60 eV.", "Up to 8 eV, the mean ε₂ of the transitions between bands has a local peak of 25 at 3.0 eV. For light polarised across c, the ε₂ of the transitions between bands is already over 1 at 0.3 eV, the lowest energy that is looked at, so no onset is given. A clear window, in which it stays under 1 just above the plasmon, is looked for only where the plasmon lies under 5 eV.", "At 633 nm, depending on the polarisation, it reflects 42% across c and 45% along c, a contrast of 4 points by the unrounded values.", "Between 0.5 and 5 eV, a small sphere of it in water absorbs with its most prominent peak at 1.50 eV, where its cross-section for each volume is 6.5 μm² per μm³ and ε is 5.5 + 15i for the polarisation that absorbs most. By 5 eV that cross-section has risen further, to 29. The sphere's plasmon needs ε₁ near −3.5 and a small ε₂.", "From 0.3 eV, the lowest energy that is looked at, to 1.01 eV, ε₁ is negative for one polarisation and positive for another, and that is the widest of several such stretches. But to count as hyperbolic it has to be larger in size than ε₂ in both, and no such range is 0.05 eV wide. Within that stretch it comes nearest at 0.77 eV, where ε is −13 + 23i across c and 12 + 21i along c."]}, "run_times": {"this_property": ["r²SCAN single point with independent-particle optics (6 atoms, 576 k-points, 73 bands, k·p interpolation between the k-points): 56 s on 4 vCPUs (AMD EPYC)."]}}